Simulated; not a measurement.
{"formula": "CuPd2Te6", "space_group": "P-31m", "property": "optical response and colour of a metal", "method": {"name": "r²SCAN+rVV10", "program": "dft", "known_error": "In our tests on 21 metals, its reflectance near 633 nm missed the measured one by 4 percentage points in the median, but by 19 to 28 in copper, TiN and AuAl₂, and in an earlier test by 38 in VN."}, "notes": ["The spectrum is that of independent particles, without local fields or spin–orbit coupling. The free electrons' damping isn't calculated, but taken as 0.1 eV. The transitions between bands are smeared by 0.1 eV, and their lifetimes, which would smooth peaks and dips, are left out.", "A reflectance is a flat surface's at normal incidence, and the colour is that of its mirror reflection in daylight. They and ε are means over polarisations. The film is free-standing and has that mean ε, and the sunlight is AM1.5G. The sphere is far smaller than the wavelength, and a value for a range is a mean over photon energy.", "Local fields would change ε most for light polarised perpendicular to its layers.", "The lowest plasmon is taken as the first energy at which ε₁ rises through zero with an ε₂ under 2, or under 5 if that zero is sharp. The strongest peak of energy loss can lie far higher. Over 8 eV ε₁ often grazes zero, so the plasmon can be many eV wide, and another zero could have counted. Its energy hasn't been tested against measurement."], "structure": {"cell": {"a": 6.971, "c": 5.138}, "sites": [["Cu", "1a", 0, 0, 0], ["Pd", "2c", "1/3", "2/3", 0], ["Te", "6k", 0.3324, 0, 0.2689]], "relaxed_in": "r²SCAN+rVV10", "starting_structure": "a calculated one from the Alexandria database"}, "values": {"unscreened_plasma_energy_of_free_electrons_eV": 5.26, "polarisation_of_plasmon_and_onset": "none, as they are those of the mean ε", "lowest_plasmon_eV": 17.85, "interband_onset_eV": null, "reflectance_percent": {"450 nm": 76, "550 nm": 81, "633 nm": 80, "650 nm": 80}, "permittivity_at_633_nm": {"ε1": -25, "ε2": 19}, "interband_ε2": {"0.5 eV": 139, "0.75 eV": 67, "1 eV": 56, "1.25 eV": 44, "1.5 eV": 36, "2 eV": 18, "3 eV": 5.1, "5 eV": 4.0}, "plasmonic_quality_−ε1/ε2_at_633_nm": 1.3, "colour_CIELAB": {"L*": 92, "a*": -1, "b*": 3, "C*": 3}, "sunlight_absorbed_by_an_opaque_piece_percent": 22, "daylight_through_a_10_nm_film_percent": 23, "width_of_hyperbolic_range_eV": 0.0, "absorption_of_a_small_sphere_in_water_um2_per_um3": {"400 to 700 nm": 14, "700 to 1350 nm": 2.5}, "mean_interband_ε2_from_800_to_2500_nm": 61}, "ground_state": {"method": "r²SCAN+rVV10", "program": "dft", "energy_above_hull_meV_per_atom": 11, "magnetic_order": "none"}, "notes_on_the_results": {"notes": ["The free electrons' plasma energy is 5.26 eV (5.2 across c and 5.3 along c). The mean ε₁ first rises through zero at 5.35 eV, but with an ε₂ of 3.8 that is too damped to count as a plasmon. With such a loss a zero counts only if its width is under a fifth of its energy, and this one's width is 2.66 eV. The lowest zero that is sharp, or has little loss, is the plasmon at 17.85 eV.", "Up to 8 eV, the mean ε₂ of the transitions between bands has a local peak of 5.5 at 6.9 eV. It is already over 1 at 0.3 eV, the lowest energy that is looked at, so no onset is given. A clear window, in which it stays under 1 just above the plasmon, is looked for only where the plasmon lies under 5 eV.", "The absorption of a small sphere of it in water has no strong, clear peak between 0.5 and 5 eV, but rises to 93 μm² per μm³ by 5 eV. The sphere's plasmon needs ε₁ near −3.5 and a small ε₂.", "From 5.07 eV to 6.95 eV, ε₁ is negative for one polarisation and positive for another, and that is the widest of several such stretches. But to count as hyperbolic it has to be larger in size than ε₂ in both, and no such range is 0.05 eV wide. Within that stretch it comes nearest at 6.17 eV, where ε is 1.3 + 5.1i across c and −1.0 + 3.8i along c."]}, "run_times": {"this_property": ["r²SCAN+rVV10 single point with independent-particle optics (9 atoms, 324 k-points, 148 bands, k·p interpolation between the k-points): 2.2 min on 4 vCPUs (AMD EPYC)."]}}